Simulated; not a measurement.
{"formula": "Zn4Se3S", "space_group": "R3m", "property": "lattice thermal conductivity", "of": {"temperature_K": 600}, "method": {"name": "the phonons' Boltzmann equation with three-phonon, four-phonon and isotope scattering, and wave-like tunnelling between branches, on forces from r²SCAN", "program": "The DFT code, phono3py 4.13 and FourPhonon 1.3, with our own scripts for the force constants", "known_error": "In our tests near 300 K, some in PBEsol, crystals that were too anharmonic for this method or had imaginary modes came out at 0.3 to 4 times the measured value."}, "notes": ["Se and S are ordered here on sites with like surroundings, over which a real sample may mix them at random. The conductivity is the ordered model's. Scattering by disorder is left out, so the disordered alloy's may be several times lower, above all where it mixes unlike masses.", "Wavevectors q are in the reciprocal axes of the conventional cell.", "The remaining notes are on the crystal's structure and ground state.", "The gap in r²SCAN is typically 20 to 30% too narrow, by our tests."], "caution": "Some of these results are doubtful; see the notes after them.", "structure": {"cell": {"a": 3.957, "c": 38.791}, "sites": [["Zn", "3a", 0, 0, 0], ["Zn", "3a", 0, 0, 0.2482], ["Zn", "3a", 0, 0, 0.4966], ["Zn", "3a", 0, 0, 0.7448], ["Se", "3a", 0, 0, 0.3114], ["Se", "3a", 0, 0, 0.5598], ["Se", "3a", 0, 0, 0.8081], ["S", "3a", 0, 0, 0.0602]], "relaxed_in": "r²SCAN", "starting_structure": "a calculated one from the Alexandria database"}, "values": {"conductivity_W_per_m_K": null}, "ground_state": {"method": "r²SCAN", "program": "dft", "energy_above_hull_meV_per_atom": 9, "magnetic_order": "none"}, "notes_on_the_results": {"notes": ["The conductivity isn't settled, since in displacements as large as thermal motion's at 600 K the cubic forces are 30.1% of the harmonic ones, and we trust force constants of the lattice at rest only up to 30%. Its phonons' widths are on average 3.6% of their frequencies. The fitted force constants give no imaginary phonon.", "The solution itself came to 6.62 W/(m K), as a mean over directions. That and the figures below may be far off, and count as no values. In our tests, crystals that were too anharmonic mostly came out at 0.4 to 0.9 times their measured conductivities, but CuI at 4 times. The force constants were fitted to the forces in 170 randomly displaced supercells, with Born charges found by perturbation theory with r²SCAN.", "By direction, the solution came to 6.78 W/(m K) in the plane of a and b, and 6.30 along c.", "The heat capacity is 1.86 MJ/(m³ K). In displacements as large as classical thermal motion's, the cubic forces are 30% of the harmonic ones. The strongest bonds set that figure, which says little of a loosely held atom. Over all the modes, most of which carry little heat, the phonons' widths are on average 3.6% of their frequencies, and would be 2.2% without four-phonon scattering. Four-phonon collisions make 25% of the scattering of those that carry the heat.", "Half of the heat is carried by phonons below 41 cm⁻¹, and nine tenths below 93, in a spectrum that reaches 329. Half is carried by free paths of over 87 nm, in modes that hold 0.81% of the heat capacity. Half is carried by phonons that are faster than 2.4 km/s, and half by those that live longer than 32 ps. These medians follow whichever modes still carry the heat, so more scattering can raise them.", "By frequency, in steps of 20 cm⁻¹ from zero, the shares of the heat are 17, 32, 23, 13, 7 and 4%, with 4% above 120. By branch, counted from the lowest at each wavevector, the first 6 carry 28, 24, 16, 7, 6 and 3%, and the other 18 together 17%.", "These are the 8 modes with the largest shares of the heat on this mesh of 1,521 wavevectors, each with its number of equivalent wavevectors, its frequency, speed and lifetime, and their joint share: branch 3 at q = (0, 1/13, 1/3), ×6, 36 cm⁻¹, 4.5 km/s, 59 ps, 3.3%; branch 2 at q = (1/13, 0, 0), ×6, 19 cm⁻¹, 2.6 km/s, 140 ps, 2.9%; branch 4 at q = (0, 1/13, 2/3), ×6, 41 cm⁻¹, 4.2 km/s, 65 ps, 2.5%; branch 3 at q = (1/13, 0, 0), ×6, 37 cm⁻¹, 4.9 km/s, 31 ps, 2.4%; branch 1 at q = (1/13, 0, 1/3), ×6, 18 cm⁻¹, 2.3 km/s, 160 ps, 2.4%; branch 1 at q = (1/13, 0, 0), ×6, 17 cm⁻¹, 2.4 km/s, 120 ps, 2.4%; branch 2 at q = (1/13, 0, 1/3), ×6, 18 cm⁻¹, 2.3 km/s, 150 ps, 2.2%; branch 3 at q = (1/13, 0, 1/3), ×6, 41 cm⁻¹, 4.9 km/s, 32 ps, 2.2%. The modes nearest Γ also stand for the longer waves that the mesh misses, so their shares, and those of the lowest frequencies, depend on the mesh. The four-phonon rates are sampled at random, so the lifetime and share of a mode that is scattered mostly that way can be far off.", "It would be 37% higher without four-phonon scattering, 2% higher with one isotope of each element, and 1% lower by relaxation times, which treat every collision as resisting the flow. Tunnelling between modes gives 4% of it, or 0.24 W/(m K), which is left out of the shares of the heat above. Tunnelling isn't calculated again for any figure in grains, with one isotope or without four-phonon scattering. Our own correction for the longest sound waves, which phono3py's mesh samples poorly, gives 9% of the conductivity. In grains of 100 nm, whose walls scatter every phonon, it is 3.69 W/(m K), or 56% as much.", "A separate calculation of its harmonic spectrum, by frozen waves, found no imaginary mode at its own wavevectors."]}, "run_times": {"this_property": ["Drawing of randomly displaced supercells: 1 s on 4 vCPUs (AMD EPYC).", "r²SCAN single point, 102 runs: from 8 s (32 atoms, 15 k-points) to 27 s (40 atoms, 24 k-points) on 16 vCPUs (AMD EPYC), summing to 21 min.", "r²SCAN single point, 72 runs: from 14 s (24 atoms, 18 k-points) to 32 s (32 atoms, 12 k-points) on 4 vCPUs (AMD EPYC), summing to 30 min.", "r²SCAN DFPT permittivity and Born charges with their ground state (8 atoms, 100 k-points, 100-point k-mesh for the density and further k-points of its own for the field's response): 20 s on 16 vCPUs (AMD EPYC).", "phono3py and FourPhonon, phonon Boltzmann transport with three-phonon scattering and randomly sampled four-phonon processes, after a fit of force constants to given forces (8 atoms, 1,521 three-phonon q-points): 1.9 min on 16 vCPUs (AMD EPYC).", "Together these used 8.3 vCPU-hours."]}}